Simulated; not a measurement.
{"formula": "C4H18Cl6Hg3N2O2S2", "space_group": "P-1", "property": "Seebeck coefficient against doping and temperature", "of": {"carriers": "holes"}, "method": {"name": "Boltzmann equation at a constant relaxation time, on r²SCAN's bands with spin–orbit coupling and without rVV10", "program": "The DFT code and BoltzTraP2 26.3.1", "known_error": "In our only tests with gaps over 1 eV in r²SCAN, on three oxides and TiCoSb, whose gaps reach 2.2 eV, it fell short of all 14 measured coefficients, typically by a third."}, "notes": ["BoltzTraP2 interpolated the bands from 187 k-points that symmetry leaves distinct, and misses further points near the edges by about 1 meV.", "Each mass is that of one parabolic band with as many holes and the same conductivity or Seebeck coefficient.", "The values without an axis are for grains of all orientations side by side. In so low a symmetry the axes are the conductivity's principal ones, which are found anew at each doping and temperature.", "While one sign of carrier conducts, the coefficient depends on how the relaxation time changes with energy, and not on its length. The second set of values has scattering in proportion to the density of states, which in doped crystals missed measurements by more, nearly always falling short, and sometimes had the wrong sign.", "The highest power factor is sought among the dopings of 10¹⁷ to 10²¹ per cm³ that give the coefficient the carriers' own sign, and leave the Fermi level within 0.5 eV of the gap.", "Doping only moves the Fermi level in the static crystal's bands, which is crude at 10²¹ per cm³. Phonon drag and polarons are left out, and whether the crystal can be so doped or so heated isn't calculated.", "The remaining notes are on the crystal's structure and ground state.", "The gap in r²SCAN+rVV10 is typically 20 to 30% too narrow, by our tests."], "caution": "Some of these results are doubtful; see the notes after them.", "values": {"net_doping_per_cm3": [1e+18, 1e+19, 1e+20, 1e+21], "seebeck_coefficient_microvolt_per_K": {"300 K": [708, 510, 312, 110], "600 K": [755, 557, 358, 158], "900 K": [787, 588, 390, 192]}, "seebeck_coefficient_with_scattering_by_density_of_states_microvolt_per_K": {"300 K": [662, 464, 269, 99], "600 K": [752, 554, 357, 168], "900 K": [796, 598, 400, 206]}, "seebeck_coefficient_by_axis_microvolt_per_K": {"best conducting": {"300 K": [707, 509, 311, 111], "600 K": [753, 554, 356, 154], "900 K": [784, 585, 387, 188]}, "second": {"300 K": [706, 508, 309, 106], "600 K": [761, 563, 365, 171], "900 K": [801, 602, 404, 209]}, "third": {"300 K": [718, 520, 321, 114], "600 K": [754, 555, 356, 148], "900 K": [770, 572, 373, 168]}}, "conductivity_over_relaxation_time_1e18_per_ohm_m_s": {"300 K": [0.0049, 0.048, 0.47, 3.7], "600 K": [0.0029, 0.029, 0.29, 2.4], "900 K": [0.0022, 0.022, 0.22, 1.9]}, "conductivity_over_relaxation_time_by_axis_1e18_per_ohm_m_s": {"best conducting": {"300 K": [0.0089, 0.089, 0.87, 6.9], "600 K": [0.0053, 0.053, 0.52, 4.4], "900 K": [0.0039, 0.039, 0.39, 3.4]}, "second": {"300 K": [0.0039, 0.039, 0.38, 2.9], "600 K": [0.0023, 0.023, 0.23, 2.0], "900 K": [0.0018, 0.018, 0.18, 1.7]}, "third": {"300 K": [0.0018, 0.018, 0.17, 1.4], "600 K": [0.0011, 0.011, 0.11, 0.92], "900 K": [0.00081, 0.0081, 0.079, 0.68]}}, "fermi_level_below_the_valence_band_top_eV": {"300 K": [-0.16, -0.1, -0.04, 0.03], "600 K": [-0.38, -0.26, -0.14, 0.0], "900 K": [-0.6, -0.42, -0.24, -0.05]}, "conductivity_mass_in_electron_masses": {"300 K": [5.8, 5.8, 6.0, 7.6], "600 K": [9.7, 9.7, 9.9, 12], "900 K": [13, 13, 13, 15]}, "seebeck_mass_in_electron_masses": {"300 K": [5.3, 5.3, 5.2, 4.1], "600 K": [3.8, 3.8, 3.7, 3.3], "900 K": [3.2, 3.2, 3.2, 3.0]}, "highest_power_factor_over_relaxation_time_1e10_W_per_m_K2_s": {"300 K": 6.4, "600 K": 6.4, "900 K": 7.1}, "doping_at_that_power_factor_per_cm3": {"300 K": 4e+20, "600 K": 7e+20, "900 K": 1e+21}, "seebeck_coefficient_at_that_power_factor_microvolt_per_K": {"300 K": 192, "600 K": 195, "900 K": 195}, "gap_of_these_bands_eV": 3.21}, "structure": {"cell": {"a": 6.81, "b": 8.608, "c": 8.865, "alpha": 110.48, "beta": 102.06, "gamma": 99.38}, "sites": [["N", "2i", 0.1586, 0.6995, 0.462], ["H", "2i", -0.009, 0.6675, 0.1094], ["H", "2i", 0.0222, 0.668, 0.4928], ["H", "2i", 0.1305, 0.9387, 0.4697], ["H", "2i", 0.1701, 0.3378, 0.7591], ["H", "2i", 0.1865, 0.5883, 0.3883], ["H", "2i", 0.2714, 0.3005, 0.3974], ["H", "2i", 0.2871, 0.8487, 0.3459], ["H", "2i", 0.2822, 0.7547, 0.5704], ["H", "2i", 0.3453, 0.4162, 0.5861], ["Hg", "1a", 0, 0, 0], ["Hg", "2i", 0.5024, 0.2509, 0.0009], ["C", "2i", 0.045, 0.2563, 0.7778], ["C", "2i", 0.1431, 0.8206, 0.3773], ["O", "2i", 0.2314, 0.3844, 0.4843], ["S", "2i", 0.1571, 0.0879, 0.811], ["Cl", "2i", 0.1348, 0.6812, 0.849], ["Cl", "2i", 0.4098, 0.1058, 0.2443], ["Cl", "2i", 0.4135, 0.5477, 0.1905]], "relaxed_in": "r²SCAN+rVV10", "starting_structure": "a measured one from the Crystallography Open Database"}, "ground_state": {"method": "r²SCAN+rVV10", "program": "dft", "energy_above_hull_meV_per_atom": 63, "magnetic_order": "none"}, "notes_on_the_results": {"notes": ["The holes are so heavy that they may hop rather than move in bands, which the calculation assumes.", "The bands have a gap of 3.21 eV, against a gap of 3.23 eV without spin–orbit coupling.", "Within 0.3 eV of their top, the valence bands have maxima at the zone-boundary point k = (0, 0, 0.5) (one valley), at the zone-boundary point k = (0.5, 0, −0.5) (one valley, 0.02 eV lower), at the zone-boundary point k = (0, 0.5, 0) (one valley, 0.13 eV lower) and at a point near k = (0.18, −0.27, 0.25) (2 valleys, 0.27 eV lower). Here k is in the reciprocal axes of the conventional cell. Valleys with a barrier of under 15 meV between them count as one."]}, "run_times": {"this_property": ["r²SCAN single point, 2 runs (37 atoms): 14 s (36 k-points) and 19 s (96 k-points) on 16 vCPUs (AMD EPYC).", "r²SCAN single point with band energies, 2 runs (37 atoms, 36 k-points): 12 s (bands at 38 k-points) and 19 s (bands at 92 k-points) on 16 vCPUs (AMD EPYC).", "r²SCAN+SOC single point with band energies, 2 runs (37 atoms, 36 k-points): 39 s (bands at 50 k-points) and 3.1 min (bands at 177 k-points) on 16 vCPUs.", "BoltzTraP2, band interpolation and Boltzmann transport (37 atoms, 15 bands, 187 irreducible k-points): 5 s on 4 vCPUs (AMD EPYC).", "BoltzTraP2, band interpolation and search for valleys (37 atoms, 15 bands, 187 irreducible k-points): 2 s on 4 vCPUs (AMD EPYC).", "Together these used 78 vCPU-minutes."]}}